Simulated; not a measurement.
{"formula": "In2AlN3", "space_group": "Cmc2_1", "property": "point defect", "of": {"defect": "Fe on In's site"}, "method": {"name": "HSE06 supercell at one k-point, with the atoms held where r²SCAN left them after a search in PBEsol, and corrected for its size", "program": "VASP 6.6.1, with our DFT code for the band gap and the permittivities, and pydefect 0.10.1 for the correction", "known_error": "Twelve levels of V to Ni in five semiconductors, none an oxide or halide, lay 0.2 eV too near the valence band on average and up to 0.75."}, "notes": ["Charges from +3 to −3 were calculated, in a supercell of 72 atoms whose images lie 10.2 Å apart. There, at one mean-value k-point, away from Γ, VASP relaxed 34 defect structures with PBEsol, and then, with r²SCAN, the best at each charge that the defect held. A relaxation stops, often at its first step in the second functional, once it is predicted to gain under 4 meV more in the first or 8 meV in the second, and that gain is counted. One that runs out of steps may have up to 50 meV left. The size correction (after Kumagai and Oba) uses a static permittivity of 10.5 to 12.1 by axis.", "VASP then ran HSE06 on four of the defect's structures and on the perfect cell, with the atoms held. Those are the states that were stable in r²SCAN or might become so, with any other spin that lay lowest in PBEsol but that neither of the two could hold, and the hybrid hasn't tested any other charge. The valence-band top is the perfect cell's highest level, moved by r²SCAN's step from its k-point to the true top, and the gap of 2.1 eV is HSE06's by our DFT code.", "Where Fe has a partly filled d or f shell, its levels are less sure, since its structures and spins come from semilocal functionals, and a hybrid too can misplace such a shell.", "Only the nearest neighbours are listed, so longer bonds may be left out.", "The remaining notes are on the crystal's structure and ground state.", "The gap in r²SCAN is typically 20 to 30% too narrow, by our tests."], "structure": {"cell": {"a": 10.206, "b": 5.874, "c": 5.442}, "sites": [["In", "8b", 0.1619, 0.1736, 0], ["Al", "4a", 0, 0.341, 0.4976], ["N", "4a", 0, 0.3681, 0.1487], ["N", "8b", 0.1512, 0.1817, 0.601]], "relaxed_in": "r²SCAN", "starting_structure": "a calculated one from the Alexandria database"}, "values": {"host_band_gap_eV": 2.06, "stable_charges": [0], "transition_levels": []}, "ground_state": {"method": "r²SCAN", "program": "our DFT code", "energy_above_hull_meV_per_atom": 12, "magnetic_order": "none"}, "notes_on_the_results": {"notes": ["The defect is neutral at every Fermi level, with no level found in the gap. No positive state was found to be stable in the gap (though the crossing (+1/0) lies only 0.02 eV inside the valence band). No negative state was found to be stable in the gap.", "Counting from the valence-band top, the study from r²SCAN's energies, in the same gap, has (+3/+2) at 0.05 eV; (+2/+1) at 0.25 eV; (+1/0) at 0.54 eV.", "At a charge of 0, with five unpaired electrons and 87% of the atoms' spin on one Fe, it has 4 N at 2.00 to 2.03 Å, where In had 4 N at 2.17 Å."]}, "run_times": {"this_property": ["Our DFT code, r²SCAN single point (12 atoms, 72 k-points): 8 s on 4 vCPUs (Intel Xeon Platinum 8259CL).", "Our DFT code, HSE06 single point with band energies (12 atoms, 90 k-points, bands at 1 k-point): 50 s on 16 vCPUs (AMD EPYC).", "Our DFT code, r²SCAN single point with band energies (12 atoms, 150 k-points, bands at 4 k-points): 12 s on 4 vCPUs (AMD EPYC).", "Our DFT code, r²SCAN DFPT Γ-point phonons, permittivity and Born charges with their ground state (12 atoms, 144 k-points, 576-point k-mesh for the density and further k-points of its own for the field's response): 8.1 min on 4 vCPUs (Intel Xeon 6975P-C).", "pydefect, finite-size charge corrections, 42 runs: 1 to 3 s each on 4 vCPUs, summing to 87 s.", "Its runs, timed or not, include those on the perfect crystal, and the semilocal search for the defect's structures."]}}